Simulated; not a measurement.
{"formula": "SrCo2Al9", "space_group": "I4_1/amd", "property": "optical response and colour of a metal", "method": {"name": "r²SCAN", "program": "dft", "known_error": "In our tests on 21 metals, its reflectance near 633 nm missed the measured one by 4 percentage points in the median, but by 19 to 28 in copper, TiN and AuAl₂, and in an earlier test by 38 in VN."}, "notes": ["The spectrum is that of independent particles, without local fields or spin–orbit coupling. The free electrons' damping isn't calculated, but taken as 0.1 eV. The transitions between bands are smeared by 0.1 eV, and their lifetimes, which would smooth peaks and dips, are left out.", "A reflectance is a flat surface's at normal incidence, and the colour is that of its mirror reflection in daylight. They and ε are means over polarisations. The film is free-standing and has that mean ε, and the sunlight is AM1.5G. The sphere is far smaller than the wavelength, and a value for a range is a mean over photon energy. The dip is the lowest clear local minimum from 390 to 750 nm, and its place is only rough.", "The lowest plasmon is taken as the first energy at which ε₁ rises through zero with an ε₂ under 2, or under 5 if that zero is sharp. The strongest peak of energy loss can lie far higher. Over 8 eV ε₁ often grazes zero, so the plasmon can be many eV wide, and another zero could have counted. Its energy hasn't been tested against measurement.", "The remaining notes are on the crystal's structure and ground state.", "r²SCAN puts the magnetic metals Cr, Fe and Co too low in energy beside many of their compounds, so one that has been made can seem unstable, most of all where that element is among its competing phases."], "caution": "The crystal's structure or ground state is in some doubt; see the notes after the results.", "structure": {"origin_choice": 2, "cell": {"a": 10.606, "c": 6.851}, "sites": [["Sr", "4a", 0, 0.75, 0.125], ["Co", "8d", 0, 0, 0.5], ["Al", "4b", 0, 0.25, 0.375], ["Al", "32i", 0.1233, 0.0518, 0.1946]], "relaxed_in": "r²SCAN", "starting_structure": "a calculated one from the Alexandria database"}, "values": {"unscreened_plasma_energy_of_free_electrons_eV": 2.28, "least_unscreened_plasma_energy_over_polarisations_eV": 1.68, "polarisation_of_plasmon_and_onset": "along c", "lowest_plasmon_eV": 15.69, "interband_onset_eV": null, "reflectance_percent": {"450 nm": 53, "550 nm": 58, "633 nm": 59, "650 nm": 58}, "permittivity_at_633_nm": {"ε1": 1.7, "ε2": 29}, "dip_in_reflectance": {"wavelength_nm": 460, "reflectance_percent": 53}, "interband_ε2": {"0.5 eV": 83, "0.75 eV": 42, "1 eV": 37, "1.25 eV": 39, "1.5 eV": 34, "2 eV": 29, "3 eV": 22, "5 eV": 7.9}, "colour_CIELAB": {"L*": 80, "a*": 1, "b*": 3, "C*": 3}, "sunlight_absorbed_by_an_opaque_piece_percent": 40, "daylight_through_a_10_nm_film_percent": 17, "width_of_hyperbolic_range_eV": 0.0, "absorption_of_a_small_sphere_in_water_um2_per_um3": {"400 to 700 nm": 11, "700 to 1350 nm": 3.9}, "mean_interband_ε2_from_800_to_2500_nm": 43}, "ground_state": {"method": "r²SCAN", "program": "dft", "energy_above_hull_meV_per_atom": 89, "magnetic_order": "none"}, "notes_on_the_results": {"notes": ["The free electrons' plasma energy is 2.28 eV (1.7 across c and 3.2 along c). The plasmon is given for light polarised along c, where the crystal conducts best. That polarisation's ε₁ first rises through zero at 1.40 eV, but with an ε₂ of 21 that is too damped to count as a plasmon. The lowest zero that is sharp, or has little loss, is the plasmon at 15.69 eV.", "For light polarised along c, the ε₂ of the transitions between bands is already over 1 at 0.3 eV, the lowest energy that is looked at, so no onset is given. A clear window, in which it stays under 1 just above the plasmon, is looked for only where the plasmon lies under 5 eV.", "The absorption of a small sphere of it in water has no strong, clear peak between 0.5 and 5 eV, but rises to 52 μm² per μm³ by 5 eV. The sphere's plasmon needs ε₁ near −3.5 and a small ε₂.", "From 0.3 eV, the lowest energy that is looked at, to 1.39 eV, ε₁ is negative for one polarisation and positive for another, and that is the widest of several such stretches. But to count as hyperbolic it has to be larger in size than ε₂ in both, and no such range is 0.05 eV wide. Within that stretch it comes nearest at 0.88 eV, where ε is 24 + 40i across c and −27 + 38i along c.", "The remaining notes are on the crystal's structure and ground state.", "The crystal lies 89 meV per atom above another structure of this formula, one from the Materials Project in space group P6/mmm."]}, "run_times": {"this_property": ["r²SCAN single point with independent-particle optics (24 atoms, 160 k-points, 80-point k-mesh for the optics, 217 bands, k·p interpolation between the k-points): 3.3 min on 4 vCPUs (Intel Xeon)."]}}